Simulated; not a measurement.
{"formula": "SrMo2(PO4)3", "space_group": "P-1", "property": "shifts of the vibrations at Γ with pressure", "method": {"name": "harmonic modes at Γ, from force constants by displacements in r²SCAN+U, in cells with 2% less and more volume, with the shape and atoms relaxed, in the same magnetic order", "program": "The DFT code, with our own scripts for the modes and their slopes", "known_error": "We haven't tested a magnet's slopes against measurement, but in 14 insulators without moments, half of 62 measured slopes, all under 10 cm⁻¹ per GPa, were met within 0.4."}, "notes": ["A Grüneisen parameter is −d ln ν/d ln V, and a slope is that times the frequency over the bulk modulus, both at zero pressure and 0 K.", "Under 50 cm⁻¹ neither a Grüneisen parameter nor a slope counts as a value, since a small error in the forces can change them much.", "In our tests, two codes' Grüneisen parameters differed by up to 0.15 for lines above 170 cm⁻¹, and mostly by up to 0.4 for those from 90 to 150, and none under 90 was compared. For a line near 90 cm⁻¹ that pressure softens fast, they were −5.9 and −4.4.", "Polar modes are taken at their transverse frequencies.", "The cell's angles change too, so the axes' changes needn't add up to the volume's.", "Wavevectors q are in the reciprocal axes of the conventional cell.", "The remaining notes are on the crystal's structure and ground state.", "The gap in r²SCAN+U may be too narrow, but a U on Mo or W can also open a gap in a crystal that is really a metal.", "r²SCAN+U can choose the wrong magnetic order, or give one to a crystal that really has none.", "With a U, an order of the d orbitals can distort a crystal far more than it really does."], "caution": "Some of these results are doubtful; see the notes after them.", "values": {"highest_mode_slope_cm-1_per_GPa": -0.6, "highest_mode_gruneisen_parameter": -0.03, "least_gruneisen_parameter_of_modes_from_50_cm-1": null, "modes": [{"frequency_cm-1": 45, "symmetry": "Au", "allowed_in": "infrared", "gruneisen_parameter": null, "slope_cm-1_per_GPa": null, "kinetic_energy_and_motion": "Sr 78%"}, {"frequency_cm-1": 53, "symmetry": "Au", "allowed_in": "infrared", "gruneisen_parameter": -3.3, "slope_cm-1_per_GPa": -3.4, "kinetic_energy_and_motion": "Sr 77%"}, {"frequency_cm-1": 69, "symmetry": "Au", "allowed_in": "infrared", "gruneisen_parameter": -2.0, "slope_cm-1_per_GPa": -2.7, "kinetic_energy_and_motion": "Sr 84%"}, {"frequency_cm-1": 71, "symmetry": "Ag", "allowed_in": "Raman", "gruneisen_parameter": -2.2, "slope_cm-1_per_GPa": -3.1, "kinetic_energy_and_motion": "O 76%, Mo 20%; turns PO₄ groups"}, {"frequency_cm-1": 77, "symmetry": "Au", "allowed_in": "infrared", "gruneisen_parameter": -1.7, "slope_cm-1_per_GPa": -2.6, "kinetic_energy_and_motion": "Sr 82%"}, {"frequency_cm-1": 80, "symmetry": "Ag", "allowed_in": "Raman", "gruneisen_parameter": -0.9, "slope_cm-1_per_GPa": -1.4, "kinetic_energy_and_motion": "O 74%, Mo 23%; turns PO₄ groups"}, {"frequency_cm-1": 100, "symmetry": "Au", "allowed_in": "infrared", "gruneisen_parameter": -1.3, "slope_cm-1_per_GPa": -2.5, "kinetic_energy_and_motion": "O 51%, Sr 29%, Mo 16%"}, {"frequency_cm-1": 107, "symmetry": "Au", "allowed_in": "infrared", "gruneisen_parameter": -0.6, "slope_cm-1_per_GPa": -1.3, "kinetic_energy_and_motion": "O 69%"}, {"frequency_cm-1": 113, "symmetry": "Au", "allowed_in": "infrared", "gruneisen_parameter": -0.4, "slope_cm-1_per_GPa": -1.0, "kinetic_energy_and_motion": "O 71%"}, {"frequency_cm-1": 126, "symmetry": "Ag", "allowed_in": "Raman", "gruneisen_parameter": null, "slope_cm-1_per_GPa": null, "kinetic_energy_and_motion": "O 64%, Mo 33%; turns PO₄ groups"}, {"frequency_cm-1": 134, "symmetry": "Ag", "allowed_in": "Raman", "gruneisen_parameter": null, "slope_cm-1_per_GPa": null, "kinetic_energy_and_motion": "O 71%"}, {"frequency_cm-1": 142, "symmetry": "Ag", "allowed_in": "Raman", "gruneisen_parameter": null, "slope_cm-1_per_GPa": null, "kinetic_energy_and_motion": "O 52%, Mo 32%, P 16%"}, {"frequency_cm-1": 144, "symmetry": "Ag", "allowed_in": "Raman", "gruneisen_parameter": -0.3, "slope_cm-1_per_GPa": -0.8, "kinetic_energy_and_motion": "O 50%, Mo 32%, P 17%"}, {"frequency_cm-1": 146, "symmetry": "Au", "allowed_in": "infrared", "gruneisen_parameter": null, "slope_cm-1_per_GPa": null, "kinetic_energy_and_motion": "O 52%, Sr 25%"}, {"frequency_cm-1": 149, "symmetry": "Ag", "allowed_in": "Raman", "gruneisen_parameter": 6.0, "slope_cm-1_per_GPa": 17.3, "kinetic_energy_and_motion": "O 75%, Mo 19%; turns PO₄ groups"}, {"frequency_cm-1": 152, "symmetry": "Ag", "allowed_in": "Raman", "gruneisen_parameter": null, "slope_cm-1_per_GPa": null, "kinetic_energy_and_motion": "O 71%, Mo 21%"}, {"frequency_cm-1": 152, "symmetry": "Au", "allowed_in": "infrared", "gruneisen_parameter": null, "slope_cm-1_per_GPa": null, "kinetic_energy_and_motion": "O 60%, Mo 24%"}, {"frequency_cm-1": 156, "symmetry": "Ag", "allowed_in": "Raman", "gruneisen_parameter": null, "slope_cm-1_per_GPa": null, "kinetic_energy_and_motion": "O 66%, Mo 22%"}, {"frequency_cm-1": 156, "symmetry": "Au", "allowed_in": "infrared", "gruneisen_parameter": 0.7, "slope_cm-1_per_GPa": 2.2, "kinetic_energy_and_motion": "O 46%, Sr 35%"}, {"frequency_cm-1": 163, "symmetry": "Au", "allowed_in": "infrared", "gruneisen_parameter": null, "slope_cm-1_per_GPa": null, "kinetic_energy_and_motion": "O 62%, Sr 19%"}, {"frequency_cm-1": 169, "symmetry": "Ag", "allowed_in": "Raman", "gruneisen_parameter": -0.1, "slope_cm-1_per_GPa": -0.2, "kinetic_energy_and_motion": "O 60%, Mo 24%, P 16%"}, {"frequency_cm-1": 172, "symmetry": "Ag", "allowed_in": "Raman", "gruneisen_parameter": -0.2, "slope_cm-1_per_GPa": -0.7, "kinetic_energy_and_motion": "O 59%, Mo 22%, P 18%; shifts PO₄ groups"}, {"frequency_cm-1": 175, "symmetry": "Au", "allowed_in": "infrared", "gruneisen_parameter": 0.82, "slope_cm-1_per_GPa": 2.8, "kinetic_energy_and_motion": "O 71%"}, {"frequency_cm-1": 194, "symmetry": "Au", "allowed_in": "infrared", "gruneisen_parameter": -0.46, "slope_cm-1_per_GPa": -1.8, "kinetic_energy_and_motion": "O 84%; turns PO₄ groups"}, {"frequency_cm-1": 195, "symmetry": "Ag", "allowed_in": "Raman", "gruneisen_parameter": 0.97, "slope_cm-1_per_GPa": 3.7, "kinetic_energy_and_motion": "O 71%, P 24%; shifts PO₄ groups"}, {"frequency_cm-1": 198, "symmetry": "Au", "allowed_in": "infrared", "gruneisen_parameter": 0.37, "slope_cm-1_per_GPa": 1.4, "kinetic_energy_and_motion": "O 65%, Sr 25%"}, {"frequency_cm-1": 207, "symmetry": "Ag", "allowed_in": "Raman", "gruneisen_parameter": 2.07, "slope_cm-1_per_GPa": 8.3, "kinetic_energy_and_motion": "O 80%"}, {"frequency_cm-1": 210, "symmetry": "Au", "allowed_in": "infrared", "gruneisen_parameter": 0.4, "slope_cm-1_per_GPa": 1.6, "kinetic_energy_and_motion": "O 65%, Mo 23%"}, {"frequency_cm-1": 212, "symmetry": "Au", "allowed_in": "infrared", "gruneisen_parameter": 0.04, "slope_cm-1_per_GPa": 0.1, "kinetic_energy_and_motion": "O 62%, Mo 20%"}, {"frequency_cm-1": 214, "symmetry": "Au", "allowed_in": "infrared", "gruneisen_parameter": 1.09, "slope_cm-1_per_GPa": 4.5, "kinetic_energy_and_motion": "O 76%; turns PO₄ groups"}, {"frequency_cm-1": 219, "symmetry": "Ag", "allowed_in": "Raman", "gruneisen_parameter": 1.25, "slope_cm-1_per_GPa": 5.3, "kinetic_energy_and_motion": "O 76%, P 17%; shifts PO₄ groups"}, {"frequency_cm-1": 227, "symmetry": "Ag", "allowed_in": "Raman", "gruneisen_parameter": 1.35, "slope_cm-1_per_GPa": 6.0, "kinetic_energy_and_motion": "O 76%, P 19%; shifts PO₄ groups"}, {"frequency_cm-1": 232, "symmetry": "Au", "allowed_in": "infrared", "gruneisen_parameter": 1.45, "slope_cm-1_per_GPa": 6.5, "kinetic_energy_and_motion": "O 68%, Mo 21%"}, {"frequency_cm-1": 238, "symmetry": "Au", "allowed_in": "infrared", "gruneisen_parameter": 1.49, "slope_cm-1_per_GPa": 6.9, "kinetic_energy_and_motion": "O 63%, Mo 25%"}, {"frequency_cm-1": 242, "symmetry": "Ag", "allowed_in": "Raman", "gruneisen_parameter": 0.77, "slope_cm-1_per_GPa": 3.6, "kinetic_energy_and_motion": "Mo 62%, O 36%"}, {"frequency_cm-1": 259, "symmetry": "Au", "allowed_in": "infrared", "gruneisen_parameter": 0.93, "slope_cm-1_per_GPa": 4.7, "kinetic_energy_and_motion": "O 67%, Mo 19%"}, {"frequency_cm-1": 260, "symmetry": "Au", "allowed_in": "infrared", "gruneisen_parameter": 0.35, "slope_cm-1_per_GPa": 1.8, "kinetic_energy_and_motion": "O 66%, Mo 20%"}, {"frequency_cm-1": 263, "symmetry": "Ag", "allowed_in": "Raman", "gruneisen_parameter": 1.14, "slope_cm-1_per_GPa": 5.8, "kinetic_energy_and_motion": "O 72%, Mo 21%"}, {"frequency_cm-1": 278, "symmetry": "Ag", "allowed_in": "Raman", "gruneisen_parameter": 2.05, "slope_cm-1_per_GPa": 11.1, "kinetic_energy_and_motion": "O 79%, Mo 15%; turns PO₄ groups"}, {"frequency_cm-1": 291, "symmetry": "Ag", "allowed_in": "Raman", "gruneisen_parameter": 0.78, "slope_cm-1_per_GPa": 4.5, "kinetic_energy_and_motion": "O 56%, Mo 33%"}, {"frequency_cm-1": 293, "symmetry": "Au", "allowed_in": "infrared", "gruneisen_parameter": 0.37, "slope_cm-1_per_GPa": 2.1, "kinetic_energy_and_motion": "Mo 44%, O 42%"}, {"frequency_cm-1": 295, "symmetry": "Ag", "allowed_in": "Raman", "gruneisen_parameter": 0.84, "slope_cm-1_per_GPa": 4.8, "kinetic_energy_and_motion": "O 60%, Mo 29%"}, {"frequency_cm-1": 303, "symmetry": "Ag", "allowed_in": "Raman", "gruneisen_parameter": 0.63, "slope_cm-1_per_GPa": 3.7, "kinetic_energy_and_motion": "O 56%, Mo 39%"}, {"frequency_cm-1": 310, "symmetry": "Au", "allowed_in": "infrared", "gruneisen_parameter": 0.8, "slope_cm-1_per_GPa": 4.8, "kinetic_energy_and_motion": "O 69%, Mo 20%"}, {"frequency_cm-1": 315, "symmetry": "Au", "allowed_in": "infrared", "gruneisen_parameter": 0.73, "slope_cm-1_per_GPa": 4.5, "kinetic_energy_and_motion": "O 74%, Mo 15%"}, {"frequency_cm-1": 330, "symmetry": "Au", "allowed_in": "infrared", "gruneisen_parameter": 0.61, "slope_cm-1_per_GPa": 3.9, "kinetic_energy_and_motion": "O 60%, Mo 34%"}, {"frequency_cm-1": 340, "symmetry": "Au", "allowed_in": "infrared", "gruneisen_parameter": 0.73, "slope_cm-1_per_GPa": 4.9, "kinetic_energy_and_motion": "O 54%, Mo 39%"}, {"frequency_cm-1": 346, "symmetry": "Ag", "allowed_in": "Raman", "gruneisen_parameter": 0.78, "slope_cm-1_per_GPa": 5.3, "kinetic_energy_and_motion": "O 65%, Mo 29%"}, {"frequency_cm-1": 347, "symmetry": "Ag", "allowed_in": "Raman", "gruneisen_parameter": 0.63, "slope_cm-1_per_GPa": 4.2, "kinetic_energy_and_motion": "O 65%, Mo 28%"}, {"frequency_cm-1": 365, "symmetry": "Au", "allowed_in": "infrared", "gruneisen_parameter": 0.38, "slope_cm-1_per_GPa": 2.7, "kinetic_energy_and_motion": "O 60%, Mo 34%"}, {"frequency_cm-1": 369, "symmetry": "Ag", "allowed_in": "Raman", "gruneisen_parameter": 0.42, "slope_cm-1_per_GPa": 3.0, "kinetic_energy_and_motion": "O 80%, P 19%"}, {"frequency_cm-1": 381, "symmetry": "Au", "allowed_in": "infrared", "gruneisen_parameter": 0.16, "slope_cm-1_per_GPa": 1.2, "kinetic_energy_and_motion": "O 93%; bends PO₄ groups"}, {"frequency_cm-1": 386, "symmetry": "Au", "allowed_in": "infrared", "gruneisen_parameter": 0.36, "slope_cm-1_per_GPa": 2.7, "kinetic_energy_and_motion": "O 95%; bends PO₄ groups"}, {"frequency_cm-1": 400, "symmetry": "Ag", "allowed_in": "Raman", "gruneisen_parameter": 0.18, "slope_cm-1_per_GPa": 1.4, "kinetic_energy_and_motion": "O 93%; bends PO₄ groups"}, {"frequency_cm-1": 408, "symmetry": "Ag", "allowed_in": "Raman", "gruneisen_parameter": 0.12, "slope_cm-1_per_GPa": 0.9, "kinetic_energy_and_motion": "O 93%; bends PO₄ groups"}, {"frequency_cm-1": 409, "symmetry": "Ag", "allowed_in": "Raman", "gruneisen_parameter": 0.33, "slope_cm-1_per_GPa": 2.6, "kinetic_energy_and_motion": "O 93%; bends PO₄ groups"}, {"frequency_cm-1": 418, "symmetry": "Au", "allowed_in": "infrared", "gruneisen_parameter": 0.56, "slope_cm-1_per_GPa": 4.5, "kinetic_energy_and_motion": "O 93%; bends PO₄ groups"}, {"frequency_cm-1": 440, "symmetry": "Au", "allowed_in": "infrared", "gruneisen_parameter": 0.72, "slope_cm-1_per_GPa": 6.2, "kinetic_energy_and_motion": "O 98%; bends PO₄ groups"}, {"frequency_cm-1": 441, "symmetry": "Au", "allowed_in": "infrared", "gruneisen_parameter": 0.61, "slope_cm-1_per_GPa": 5.3, "kinetic_energy_and_motion": "O 98%; bends PO₄ groups"}, {"frequency_cm-1": 452, "symmetry": "Ag", "allowed_in": "Raman", "gruneisen_parameter": 0.66, "slope_cm-1_per_GPa": 5.8, "kinetic_energy_and_motion": "O 98%; bends PO₄ groups"}, {"frequency_cm-1": 455, "symmetry": "Ag", "allowed_in": "Raman", "gruneisen_parameter": 0.57, "slope_cm-1_per_GPa": 5.0, "kinetic_energy_and_motion": "O 97%; bends PO₄ groups"}, {"frequency_cm-1": 464, "symmetry": "Au", "allowed_in": "infrared", "gruneisen_parameter": 0.56, "slope_cm-1_per_GPa": 5.1, "kinetic_energy_and_motion": "O 89%; bends PO₄ groups"}, {"frequency_cm-1": 465, "symmetry": "Ag", "allowed_in": "Raman", "gruneisen_parameter": 0.65, "slope_cm-1_per_GPa": 5.9, "kinetic_energy_and_motion": "O 95%; bends PO₄ groups"}, {"frequency_cm-1": 531, "symmetry": "Au", "allowed_in": "infrared", "gruneisen_parameter": 0.4, "slope_cm-1_per_GPa": 4.2, "kinetic_energy_and_motion": "O 60%, P 37%; bends PO₄ groups"}, {"frequency_cm-1": 535, "symmetry": "Ag", "allowed_in": "Raman", "gruneisen_parameter": 0.28, "slope_cm-1_per_GPa": 3.0, "kinetic_energy_and_motion": "O 64%, P 35%; bends PO₄ groups"}, {"frequency_cm-1": 536, "symmetry": "Au", "allowed_in": "infrared", "gruneisen_parameter": 0.24, "slope_cm-1_per_GPa": 2.5, "kinetic_energy_and_motion": "O 63%, P 35%; bends PO₄ groups"}, {"frequency_cm-1": 538, "symmetry": "Ag", "allowed_in": "Raman", "gruneisen_parameter": 0.36, "slope_cm-1_per_GPa": 3.8, "kinetic_energy_and_motion": "O 64%, P 36%; bends PO₄ groups"}, {"frequency_cm-1": 542, "symmetry": "Au", "allowed_in": "infrared", "gruneisen_parameter": 0.46, "slope_cm-1_per_GPa": 4.9, "kinetic_energy_and_motion": "O 60%, P 37%; bends PO₄ groups"}, {"frequency_cm-1": 547, "symmetry": "Au", "allowed_in": "infrared", "gruneisen_parameter": 0.34, "slope_cm-1_per_GPa": 3.6, "kinetic_energy_and_motion": "O 63%, P 34%; bends PO₄ groups"}, {"frequency_cm-1": 550, "symmetry": "Ag", "allowed_in": "Raman", "gruneisen_parameter": 0.49, "slope_cm-1_per_GPa": 5.3, "kinetic_energy_and_motion": "O 64%, P 35%; bends PO₄ groups"}, {"frequency_cm-1": 554, "symmetry": "Au", "allowed_in": "infrared", "gruneisen_parameter": 0.49, "slope_cm-1_per_GPa": 5.3, "kinetic_energy_and_motion": "O 64%, P 34%; bends PO₄ groups"}, {"frequency_cm-1": 558, "symmetry": "Au", "allowed_in": "infrared", "gruneisen_parameter": 0.29, "slope_cm-1_per_GPa": 3.1, "kinetic_energy_and_motion": "O 63%, P 35%; bends PO₄ groups"}, {"frequency_cm-1": 562, "symmetry": "Ag", "allowed_in": "Raman", "gruneisen_parameter": 0.48, "slope_cm-1_per_GPa": 5.3, "kinetic_energy_and_motion": "O 66%, P 29%; bends PO₄ groups"}, {"frequency_cm-1": 569, "symmetry": "Ag", "allowed_in": "Raman", "gruneisen_parameter": 0.35, "slope_cm-1_per_GPa": 3.9, "kinetic_energy_and_motion": "O 66%, P 28%; bends PO₄ groups"}, {"frequency_cm-1": 574, "symmetry": "Ag", "allowed_in": "Raman", "gruneisen_parameter": 0.47, "slope_cm-1_per_GPa": 5.2, "kinetic_energy_and_motion": "O 66%, P 28%; bends PO₄ groups"}, {"frequency_cm-1": 636, "symmetry": "Au", "allowed_in": "infrared", "gruneisen_parameter": 0.23, "slope_cm-1_per_GPa": 2.8, "kinetic_energy_and_motion": "O 61%, P 39%; bends PO₄ groups"}, {"frequency_cm-1": 645, "symmetry": "Ag", "allowed_in": "Raman", "gruneisen_parameter": 0.29, "slope_cm-1_per_GPa": 3.7, "kinetic_energy_and_motion": "O 64%, P 33%; bends PO₄ groups"}, {"frequency_cm-1": 646, "symmetry": "Ag", "allowed_in": "Raman", "gruneisen_parameter": 0.16, "slope_cm-1_per_GPa": 2.0, "kinetic_energy_and_motion": "O 60%, P 37%; bends PO₄ groups"}, {"frequency_cm-1": 658, "symmetry": "Au", "allowed_in": "infrared", "gruneisen_parameter": 0.18, "slope_cm-1_per_GPa": 2.3, "kinetic_energy_and_motion": "O 63%, P 32%; bends PO₄ groups"}, {"frequency_cm-1": 660, "symmetry": "Au", "allowed_in": "infrared", "gruneisen_parameter": 0.16, "slope_cm-1_per_GPa": 2.1, "kinetic_energy_and_motion": "O 62%, P 33%; bends PO₄ groups"}, {"frequency_cm-1": 686, "symmetry": "Ag", "allowed_in": "Raman", "gruneisen_parameter": 0.22, "slope_cm-1_per_GPa": 2.9, "kinetic_energy_and_motion": "O 68%, P 25%; bends PO₄ groups"}, {"frequency_cm-1": 914, "symmetry": "Au", "allowed_in": "infrared", "gruneisen_parameter": 0.49, "slope_cm-1_per_GPa": 8.7, "kinetic_energy_and_motion": "O 67%, P 33%; stretches P–O antisymmetrically"}, {"frequency_cm-1": 921, "symmetry": "Ag", "allowed_in": "Raman", "gruneisen_parameter": 0.69, "slope_cm-1_per_GPa": 12.5, "kinetic_energy_and_motion": "O 68%, P 32%; stretches P–O antisymmetrically"}, {"frequency_cm-1": 948, "symmetry": "Ag", "allowed_in": "Raman", "gruneisen_parameter": 0.59, "slope_cm-1_per_GPa": 10.8, "kinetic_energy_and_motion": "O 66%, P 34%; stretches P–O antisymmetrically"}, {"frequency_cm-1": 951, "symmetry": "Au", "allowed_in": "infrared", "gruneisen_parameter": 0.42, "slope_cm-1_per_GPa": 7.7, "kinetic_energy_and_motion": "O 65%, P 35%; stretches P–O antisymmetrically"}, {"frequency_cm-1": 980, "symmetry": "Ag", "allowed_in": "Raman", "gruneisen_parameter": 0.52, "slope_cm-1_per_GPa": 9.9, "kinetic_energy_and_motion": "O 65%, P 35%; stretches P–O antisymmetrically"}, {"frequency_cm-1": 997, "symmetry": "Au", "allowed_in": "infrared", "gruneisen_parameter": 0.53, "slope_cm-1_per_GPa": 10.2, "kinetic_energy_and_motion": "O 68%, P 32%; stretches P–O antisymmetrically"}, {"frequency_cm-1": 1010, "symmetry": "Ag", "allowed_in": "Raman", "gruneisen_parameter": 0.31, "slope_cm-1_per_GPa": 6.1, "kinetic_energy_and_motion": "O 68%, P 31%; stretches P–O antisymmetrically"}, {"frequency_cm-1": 1013, "symmetry": "Au", "allowed_in": "infrared", "gruneisen_parameter": 0.27, "slope_cm-1_per_GPa": 5.3, "kinetic_energy_and_motion": "O 65%, P 35%; stretches P–O antisymmetrically"}, {"frequency_cm-1": 1019, "symmetry": "Au", "allowed_in": "infrared", "gruneisen_parameter": 0.2, "slope_cm-1_per_GPa": 4.1, "kinetic_energy_and_motion": "O 71%, P 28%; stretches P–O antisymmetrically"}, {"frequency_cm-1": 1024, "symmetry": "Ag", "allowed_in": "Raman", "gruneisen_parameter": 0.17, "slope_cm-1_per_GPa": 3.4, "kinetic_energy_and_motion": "O 72%, P 28%; stretches P–O"}, {"frequency_cm-1": 1029, "symmetry": "Au", "allowed_in": "infrared", "gruneisen_parameter": 0.1, "slope_cm-1_per_GPa": 2.1, "kinetic_energy_and_motion": "O 95%; stretches P–O"}, {"frequency_cm-1": 1030, "symmetry": "Ag", "allowed_in": "Raman", "gruneisen_parameter": 0.14, "slope_cm-1_per_GPa": 2.7, "kinetic_energy_and_motion": "O 89%; stretches P–O"}, {"frequency_cm-1": 1037, "symmetry": "Au", "allowed_in": "infrared", "gruneisen_parameter": 0.11, "slope_cm-1_per_GPa": 2.2, "kinetic_energy_and_motion": "O 92%; stretches P–O"}, {"frequency_cm-1": 1045, "symmetry": "Ag", "allowed_in": "Raman", "gruneisen_parameter": 0.27, "slope_cm-1_per_GPa": 5.4, "kinetic_energy_and_motion": "O 93%; stretches P–O"}, {"frequency_cm-1": 1047, "symmetry": "Au", "allowed_in": "infrared", "gruneisen_parameter": 0.35, "slope_cm-1_per_GPa": 7.2, "kinetic_energy_and_motion": "O 85%; stretches P–O"}, {"frequency_cm-1": 1059, "symmetry": "Ag", "allowed_in": "Raman", "gruneisen_parameter": 0.27, "slope_cm-1_per_GPa": 5.7, "kinetic_energy_and_motion": "O 86%; stretches P–O"}, {"frequency_cm-1": 1089, "symmetry": "Ag", "allowed_in": "Raman", "gruneisen_parameter": 0.08, "slope_cm-1_per_GPa": 1.7, "kinetic_energy_and_motion": "O 61%, P 38%; stretches P–O antisymmetrically"}, {"frequency_cm-1": 1098, "symmetry": "Au", "allowed_in": "infrared", "gruneisen_parameter": 0.08, "slope_cm-1_per_GPa": 1.8, "kinetic_energy_and_motion": "O 62%, P 38%; stretches P–O antisymmetrically"}, {"frequency_cm-1": 1103, "symmetry": "Ag", "allowed_in": "Raman", "gruneisen_parameter": 0.03, "slope_cm-1_per_GPa": 0.7, "kinetic_energy_and_motion": "O 64%, P 36%; stretches P–O antisymmetrically"}, {"frequency_cm-1": 1107, "symmetry": "Au", "allowed_in": "infrared", "gruneisen_parameter": 0.09, "slope_cm-1_per_GPa": 1.8, "kinetic_energy_and_motion": "O 62%, P 38%; stretches P–O antisymmetrically"}, {"frequency_cm-1": 1111, "symmetry": "Ag", "allowed_in": "Raman", "gruneisen_parameter": 0.06, "slope_cm-1_per_GPa": 1.4, "kinetic_energy_and_motion": "O 63%, P 37%; stretches P–O antisymmetrically"}, {"frequency_cm-1": 1173, "symmetry": "Au", "allowed_in": "infrared", "gruneisen_parameter": 0.35, "slope_cm-1_per_GPa": 8.1, "kinetic_energy_and_motion": "O 70%, P 30%; stretches P–O antisymmetrically"}, {"frequency_cm-1": 1191, "symmetry": "Ag", "allowed_in": "Raman", "gruneisen_parameter": 0.16, "slope_cm-1_per_GPa": 3.8, "kinetic_energy_and_motion": "O 64%, P 36%; stretches P–O antisymmetrically"}, {"frequency_cm-1": 1193, "symmetry": "Au", "allowed_in": "infrared", "gruneisen_parameter": -0.03, "slope_cm-1_per_GPa": -0.6, "kinetic_energy_and_motion": "O 63%, P 37%; stretches P–O antisymmetrically"}], "bulk_modulus_GPa": 51, "percent_change_of_axes_for_1_percent_of_volume": {"a": 0.5, "b": 0.48, "c": 0.15}}, "structure": {"cell": {"a": 8.557, "b": 8.59, "c": 9.138, "alpha": 62.22, "beta": 89.88, "gamma": 60.33}, "sites": [["Sr", "1a", 0, 0, 0], ["Sr", "1f", 0.5, 0, 0.5], ["Mo", "2i", 0.1462, 0.7071, 0.4432], ["Mo", "2i", 0.3534, 0.2961, 0.0561], ["P", "2i", 0.039, 0.5019, 0.252], ["P", "2i", 0.2465, 0.7912, 0.7527], ["P", "2i", 0.459, 0.7875, 0.251], ["O", "2i", 0.0057, 0.3826, 0.4239], ["O", "2i", 0.1025, 0.0036, 0.7353], ["O", "2i", 0.1035, 0.6327, 0.2715], ["O", "2i", 0.1348, 0.3392, 0.9039], ["O", "2i", 0.1861, 0.807, 0.5848], ["O", "2i", 0.2019, 0.326, 0.2376], ["O", "2i", 0.2452, 0.6211, 0.9129], ["O", "2i", 0.2619, 0.8339, 0.2732], ["O", "2i", 0.389, 0.4143, 0.584], ["O", "2i", 0.4383, 0.7635, 0.7595], ["O", "2i", 0.4628, 0.7779, 0.0891], ["O", "2i", 0.4683, 0.9681, 0.2361]], "relaxed_in": "r²SCAN+U (U = 2.7 eV on Mo)", "starting_structure": "a calculated one from the Materials Cloud three-dimensional crystals database, as copied in the data set Massive Atomic Diversity"}, "ground_state": {"method": "r²SCAN+U", "program": "dft", "energy_above_hull_meV_per_atom": 0, "magnetic_order": "ferrimagnetic"}, "notes_on_the_results": {"notes": ["The lines at 126, 134, 142, 146, 152, 152, 156 and 163 cm⁻¹ move too unevenly on the two sides to have a single slope. Squeezing and stretching give Grüneisen parameters of 0.66 and −1.29 at 126 cm⁻¹; 0.60 and −0.59 at 134 cm⁻¹; 0.56 and −0.60 at 142 cm⁻¹; 0.41 and −0.64 at 146 cm⁻¹; 0.68 and −1.08 at 152 cm⁻¹; 0.81 and −0.51 at 152 cm⁻¹; 0.53 and −0.61 at 156 cm⁻¹; 1.61 and 0.07 at 163 cm⁻¹. Any other figure for such a line is the mean of the two sides', and counts as no value.", "Its harmonic spectrum, by frozen waves, has a mode of 34i cm⁻¹ at q = (1/2, 1/2, 1/2), so the crystal may distort at 0 K, and all of this is for the undistorted structure.", "The remaining notes are on the crystal's structure and ground state.", "The crystal's relaxation began in space group R-3c with 36 atoms in the primitive cell, and didn't keep that symmetry.", "Against the structure on which the magnetic orders were first compared, the lowest one's relaxation strains the crystal by up to 1.7% and shifts atoms by up to 0.31 Å."]}, "run_times": {"this_property": ["r²SCAN+U relaxation in a fixed cell, 11 runs (72 atoms, 48 k-points, spin-polarised): from 7.2 min (6 steps) to 21 min (9 steps) on 16 vCPUs (AMD EPYC), summing to 2.2 h.", "r²SCAN+U finite-difference Γ-point phonons with their ground state, 3 runs (72 atoms, 18 k-points, spin-polarised): 1.9 to 2.1 h each on 16 vCPUs (AMD EPYC), summing to 6.0 h.", "Together these used 130 vCPU-hours."]}}